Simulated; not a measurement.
{"material": "amorphous ZrO₂ on monolayer MoSe₂", "family": "amorphous insulators on monolayer channels", "design": {"channel": "MoSe2", "host": "Zr", "guest": null, "share": 0.3, "nitrogen": 0}, "what": "one periodic stack of amorphous ZrO₂ and monolayer MoSe₂, with two interfaces", "formula": "Mo12Zr39H8O82Se24", "method": "A stack is periodic, with one perfect trigonal prismatic sheet of 12 formula units between the two faces of a film of the insulator. The film was melted and quenched alone by the learned potential PET-MAD, with every mass set to 25 u, and four hydrogens on each face, which extra anions balance (two H₂O in an oxide). Restraints kept it within 21 Å, the anions apart, and each hydrogen on an anion near its face. That potential, with D3's dispersion, laid the sheet on the film and set the stack's height. Then r²SCAN+rVV10 relaxed its atoms for up to about eight steps at Γ, and r²SCAN at one other k-point lined up the sheet and the film's middle by the potentials at their atoms. The insulator's edges are medians over 6 cells of the glass alone, which PET-MAD quenched and r²SCAN relaxed. They are from PBE0 with 1/ε∞ of exact exchange, in one snapshot of PET-MAD's zero-point and 300 K vibrations. The sheet is cut from the 2H crystal, as r²SCAN+rVV10 relaxes that. Its edges are the free sheet's in HSE06, each moved as spin–orbit coupling moves r²SCAN's. The code is our DFT code, but for the crystal, the spin–orbit shifts and the glass's ε∞, which are VASP's.", "check_against_measurements": {"summary": "This method failed its check, against 20 barriers for holes by photoemission on MoS₂ and WS₂ of one or more layers. A change of insulator was 1.31 eV off (root mean square), where 0.5 was allowed and predicting no change gives 1.28. The values were 1.0 eV off, and the worst, one each of TiO₂ and ZnO, 2.5 eV. Three changes of channel on silica were 0.95 eV off, against 0.57. Six conduction edges by internal photoemission were from 0.4 eV too low to 1.4 eV too high. These figures are from before hydrogen was tethered to the anions in the melt. The channel's gap, which the barrier for electrons subtracts, is unchecked, as are the density, the permittivity and the bonds.", "properties": {}}, "caveats": ["The barriers rest on the dipoles of the film's faces, which the potential and the assumed amount of hydrogen set, and the standard errors leave that out. The potential feels no long-range field, and nothing keeps a film unpolarised. So a stack's barriers are for the film's middle, between faces whose own can differ by 2 eV. An insulator that is grown on a sheet may meet it quite differently, and its screening of the sheet's gap isn't included.", "A stack has a gap if r²SCAN gives it over 0.3 eV at its one k-point. The others are averaged in, and the mean is unsound if they are the majority.", "By our own rule, a cell is partly crystallised if its cations' strongest Bragg peak is over half a perfect crystal's. Glassy ones have 0.15 to 0.4 of it, and some lie between.", "The hybrid's gaps of these glasses can miss those of real films by about 2 eV either way. Silica's is 9.9 eV against a measured 8.9 (Afanas'ev and Stesmans, 2000).", "The quick quench leaves defects in some films, such as molecules of water, or silicon with under four anions."], "this_stack": {"electron_barrier_ev": 1.033, "hole_barrier_ev": 2.616, "r2scan_gap_at_one_k_point_ev": 2.001}, "mean_of_all_stacks": {"electron_barrier_ev": 1.47, "hole_barrier_ev": 2.178, "percent_with_a_gap": 100.0}, "partly_crystallised": false, "strongest_bragg_peak_of_the_cations": 0.313, "closest_pair_across_without_hydrogen": {"atoms": "Se–O", "angstrom": 3.07}, "hydrogens_on_no_anion": 0, "oxygens_with_two_or_more_hydrogens": 0, "quench_ps": 14.1, "structure_from_learned_potential": {"lattice_angstrom": [[11.46, 0.0, 0.0], [-5.73, 9.924, 0.0], [0.0, 0.0, 24.888]], "sites_fractional": [["Mo", 0.1775, 0.6618, 0.0599], ["Se", 0.8438, 0.327, 0.9937], ["Se", 0.8427, 0.3248, 0.1266], ["Mo", 0.3427, 0.9932, 0.0601], ["Se", 0.0094, 0.6603, 0.9942], ["Se", 0.0111, 0.66, 0.1273], ["Mo", 0.1773, 0.1603, 0.0607], ["Se", 0.844, 0.8272, 0.9949], ["Se", 0.8437, 0.8273, 0.1275], ["Mo", 0.3463, 0.4934, 0.0598], ["Se", 0.0101, 0.1595, 0.994], ["Se", 0.0104, 0.1611, 0.1272], ["Mo", 0.5104, 0.8268, 0.0603], ["Se", 0.1777, 0.4937, 0.9938], ["Se", 0.1798, 0.4947, 0.1245], ["Mo", 0.5085, 0.3255, 0.0607], ["Se", 0.1758, 0.9933, 0.994], ["Se", 0.1773, 0.9942, 0.1273], ["Mo", 0.6771, 0.6602, 0.0611], ["Se", 0.3435, 0.3256, 0.9935], ["Se", 0.3433, 0.3269, 0.1272], ["Mo", 0.8437, 0.9938, 0.0609], ["Se", 0.5125, 0.6609, 0.9938], ["Se", 0.5104, 0.6605, 0.127], ["Mo", 0.6766, 0.1593, 0.0599], ["Se", 0.3442, 0.8274, 0.9935], ["Se", 0.3435, 0.8272, 0.1266], ["Mo", 0.8444, 0.4928, 0.0611], ["Se", 0.5094, 0.16, 0.9935], ["Se", 0.5101, 0.1593, 0.1259], ["Mo", 0.0106, 0.8272, 0.061], ["Se", 0.6772, 0.4916, 0.9957], ["Se", 0.6768, 0.4926, 0.1274], ["Mo", 0.0097, 0.3259, 0.0601], ["Se", 0.6774, 0.9928, 0.9937], ["Se", 0.6764, 0.9935, 0.1269], ["O", 0.6634, 0.0356, 0.2809], ["Zr", 0.472, 0.8783, 0.6238], ["O", 0.6447, 0.3429, 0.6435], ["O", 0.0047, 0.3101, 0.5275], ["O", 0.6788, 0.167, 0.518], ["O", 0.1141, 0.1297, 0.5081], ["O", 0.0759, 0.996, 0.3951], ["O", 0.0832, 0.7074, 0.7387], ["O", 0.1876, 0.2927, 0.5899], ["O", 0.1252, 0.672, 0.6428], ["Zr", 0.4679, 0.8485, 0.3956], ["O", 0.5264, 0.959, 0.4654], ["Zr", 0.54, 0.7324, 0.732], ["O", 0.7682, 0.3019, 0.3198], ["Zr", 0.2917, 0.5049, 0.3885], ["O", 0.1119, 0.8126, 0.3518], ["O", 0.1692, 0.4972, 0.4594], ["O", 0.8621, 0.5892, 0.6712], ["O", 0.3029, 0.0636, 0.5647], ["Zr", 0.3449, 0.4899, 0.6248], ["O", 0.0225, 0.4315, 0.2302], ["O", 0.5453, 0.2713, 0.5483], ["O", 0.3792, 0.6843, 0.6527], ["Zr", 0.7375, 0.0986, 0.4555], ["Zr", 0.6489, 0.5163, 0.6622], ["O", 0.097, 0.4503, 0.3608], ["O", 0.0193, 0.9898, 0.822], ["O", 0.6456, 0.8706, 0.6039], ["Zr", 0.962, 0.3679, 0.3026], ["O", 0.3306, 0.8976, 0.6712], ["Zr", 0.4252, 0.1848, 0.6309], ["O", 0.9153, 0.9899, 0.6099], ["O", 0.2231, 0.0852, 0.6572], ["O", 0.969, 0.1905, 0.6845], ["O", 0.0937, 0.6219, 0.5323], ["O", 0.9504, 0.875, 0.5262], ["O", 0.7498, 0.6053, 0.3612], ["O", 0.5131, 0.5788, 0.6818], ["O", 0.4081, 0.3798, 0.4972], ["O", 0.7973, 0.3375, 0.7652], ["O", 0.0482, 0.8337, 0.6109], ["O", 0.3166, 0.5428, 0.5502], ["Zr", 0.2879, 0.6848, 0.5021], ["O", 0.661, 0.7675, 0.7968], ["Zr", 0.6333, 0.6613, 0.4193], ["O", 0.9317, 0.4207, 0.6148], ["O", 0.4682, 0.4927, 0.3866], ["Zr", 0.7746, 0.4384, 0.382], ["O", 0.6854, 0.6528, 0.8903], ["Zr", 0.2617, 0.987, 0.3938], ["O", 0.1751, 0.446, 0.6652], ["O", 0.8453, 0.675, 0.791], ["Zr", 0.1077, 0.0261, 0.5812], ["O", 0.3118, 0.17, 0.3631], ["O", 0.5763, 0.2833, 0.3747], ["O", 0.8146, 0.4636, 0.5383], ["O", 0.7464, 0.8239, 0.7019], ["Zr", 0.0121, 0.2998, 0.6136], ["Zr", 0.7773, 0.0057, 0.3318], ["O", 0.1544, 0.1021, 0.2784], ["O", 0.583, 0.9334, 0.6993], ["O", 0.9463, 0.5444, 0.3285], ["Zr", 0.1154, 0.644, 0.376], ["O", 0.4062, 0.9723, 0.3539], ["O", 0.0175, 0.9374, 0.7213], ["Zr", 0.6081, 0.4674, 0.528], ["Zr", 0.9704, 0.6231, 0.5955], ["O", 0.1234, 0.2509, 0.7771], ["Zr", 0.4357, 0.3094, 0.4198], ["O", 0.3686, 0.227, 0.7954], ["Zr", 0.8898, 0.5433, 0.7462], ["O", 0.5532, 0.0855, 0.8012], ["Zr", 0.2033, 0.6265, 0.7054], ["O", 0.6259, 0.813, 0.375], ["O", 0.2501, 0.968, 0.7593], ["O", 0.3786, 0.8514, 0.5511], ["O", 0.3104, 0.6802, 0.354], ["O", 0.7817, 0.9646, 0.4991], ["O", 0.8014, 0.1589, 0.6152], ["O", 0.3701, 0.7517, 0.7547], ["O", 0.8241, 0.3103, 0.4339], ["O", 0.9603, 0.5742, 0.4307], ["Zr", 0.8631, 0.8595, 0.7761], ["O", 0.2549, 0.3766, 0.3168], ["Zr", 0.9581, 0.992, 0.461], ["O", 0.6064, 0.388, 0.8415], ["Zr", 0.1384, 0.8654, 0.6851], ["Zr", 0.7262, 0.276, 0.5885], ["Zr", 0.7635, 0.8224, 0.5561], ["O", 0.4239, 0.673, 0.4439], ["O", 0.5302, 0.083, 0.6056], ["O", 0.3769, 0.1079, 0.4559], ["Zr", 0.9581, 0.4455, 0.4884], ["O", 0.8936, 0.0888, 0.409], ["Zr", 0.4622, 0.0613, 0.5203], ["O", 0.6614, 0.471, 0.7415], ["Zr", 0.9761, 0.2731, 0.7543], ["Zr", 0.9193, 0.79, 0.3548], ["O", 0.4576, 0.389, 0.6183], ["Zr", 0.6374, 0.5656, 0.8191], ["Zr", 0.5928, 0.2699, 0.7781], ["O", 0.4821, 0.1576, 0.7101], ["O", 0.8209, 0.0593, 0.7636], ["O", 0.6389, 0.6674, 0.5012], ["O", 0.7239, 0.6222, 0.5893], ["Zr", 0.7904, 0.0019, 0.6659], ["Zr", 0.2067, 0.3421, 0.5059], ["O", 0.4744, 0.1586, 0.2583], ["O", 0.9594, 0.1855, 0.3115], ["O", 0.841, 0.8023, 0.4249], ["O", 0.6533, 0.0519, 0.3811], ["Zr", 0.4233, 0.965, 0.7475], ["O", 0.218, 0.3031, 0.4209], ["O", 0.645, 0.4611, 0.4495], ["O", 0.2596, 0.7944, 0.4374], ["Zr", 0.1242, 0.1733, 0.3451], ["O", 0.0469, 0.4745, 0.7485], ["O", 0.4555, 0.5432, 0.7867], ["O", 0.8691, 0.8976, 0.3119], ["Zr", 0.1646, 0.0909, 0.7717], ["Zr", 0.5767, 0.1354, 0.317], ["H", 0.4706, 0.1449, 0.22], ["H", 0.3318, 0.3821, 0.2987], ["H", 0.2404, 0.1087, 0.2712], ["H", 0.1044, 0.4575, 0.2108], ["H", 0.3824, 0.2793, 0.8275], ["H", 0.7344, 0.0364, 0.7789], ["H", 0.3871, 0.4564, 0.7737], ["H", 0.7113, 0.6148, 0.9192]]}, "structure_after_r2scan": {"lattice_angstrom": [[11.46, 0.0, 0.0], [-5.73, 9.924, 0.0], [0.0, 0.0, 24.888]], "sites_fractional": [["Mo", 0.197, 0.6317, 0.0639], ["Se", 0.8638, 0.2975, 0.9969], ["Se", 0.8617, 0.2956, 0.1304], ["Mo", 0.363, 0.9639, 0.0638], ["Se", 0.0302, 0.6314, 0.9972], ["Se", 0.0301, 0.6314, 0.1307], ["Mo", 0.1969, 0.1313, 0.0642], ["Se", 0.8644, 0.7988, 0.9976], ["Se", 0.8638, 0.798, 0.1312], ["Mo", 0.3649, 0.4643, 0.0641], ["Se", 0.0301, 0.1307, 0.9973], ["Se", 0.0302, 0.1312, 0.1312], ["Mo", 0.5299, 0.7977, 0.0643], ["Se", 0.1973, 0.4643, 0.9974], ["Se", 0.1985, 0.4643, 0.1296], ["Mo", 0.5298, 0.2973, 0.0638], ["Se", 0.1964, 0.9645, 0.9972], ["Se", 0.1971, 0.9647, 0.131], ["Mo", 0.6972, 0.6317, 0.0643], ["Se", 0.3635, 0.2975, 0.997], ["Se", 0.364, 0.2973, 0.131], ["Mo", 0.8638, 0.9646, 0.0643], ["Se", 0.5299, 0.6315, 0.9977], ["Se", 0.5307, 0.6314, 0.1312], ["Mo", 0.6968, 0.1303, 0.0634], ["Se", 0.3636, 0.7977, 0.9972], ["Se", 0.3632, 0.7979, 0.131], ["Mo", 0.8641, 0.464, 0.0641], ["Se", 0.5295, 0.1305, 0.9968], ["Se", 0.5305, 0.1304, 0.1299], ["Mo", 0.0303, 0.798, 0.0642], ["Se", 0.6973, 0.4641, 0.9978], ["Se", 0.697, 0.4639, 0.1308], ["Mo", 0.0295, 0.2968, 0.064], ["Se", 0.6969, 0.9632, 0.9971], ["Se", 0.6969, 0.9647, 0.1309], ["O", 0.6556, 0.0434, 0.2794], ["Zr", 0.4681, 0.8867, 0.6224], ["O", 0.6403, 0.3542, 0.6433], ["O", 0.0094, 0.3257, 0.5231], ["O", 0.6765, 0.1796, 0.5165], ["O", 0.1096, 0.1317, 0.5078], ["O", 0.0687, 0.0012, 0.3955], ["O", 0.0813, 0.713, 0.7389], ["O", 0.1797, 0.2922, 0.59], ["O", 0.1118, 0.6774, 0.642], ["Zr", 0.4622, 0.8591, 0.3952], ["O", 0.5261, 0.9713, 0.4646], ["Zr", 0.5376, 0.7382, 0.7336], ["O", 0.7588, 0.3156, 0.3167], ["Zr", 0.2847, 0.5154, 0.3862], ["O", 0.1055, 0.8173, 0.3546], ["O", 0.1505, 0.5342, 0.4492], ["O", 0.858, 0.5993, 0.6712], ["O", 0.2974, 0.0726, 0.5662], ["Zr", 0.338, 0.4979, 0.6218], ["O", 0.0275, 0.4514, 0.229], ["O", 0.5394, 0.2781, 0.5486], ["O", 0.3705, 0.6898, 0.6469], ["Zr", 0.7357, 0.1102, 0.4539], ["Zr", 0.6442, 0.528, 0.6622], ["O", 0.095, 0.461, 0.3543], ["O", 0.0232, 0.0068, 0.8145], ["O", 0.641, 0.879, 0.6035], ["Zr", 0.9535, 0.379, 0.2993], ["O", 0.3226, 0.8958, 0.6701], ["Zr", 0.4211, 0.1952, 0.6302], ["O", 0.9095, 0.9981, 0.6094], ["O", 0.2202, 0.0984, 0.6603], ["O", 0.9623, 0.1994, 0.6826], ["O", 0.0846, 0.6351, 0.5321], ["O", 0.9427, 0.8803, 0.526], ["O", 0.7395, 0.6127, 0.3603], ["O", 0.5035, 0.5856, 0.6814], ["O", 0.4022, 0.3828, 0.4965], ["O", 0.7928, 0.3456, 0.7637], ["O", 0.0449, 0.8441, 0.6095], ["O", 0.2989, 0.542, 0.5464], ["Zr", 0.2785, 0.6948, 0.501], ["O", 0.6617, 0.7758, 0.7973], ["Zr", 0.6247, 0.6691, 0.4194], ["O", 0.9256, 0.4278, 0.6086], ["O", 0.4593, 0.4995, 0.3875], ["Zr", 0.7676, 0.4486, 0.3813], ["O", 0.6822, 0.6434, 0.8925], ["Zr", 0.2552, 0.993, 0.3937], ["O", 0.1666, 0.4531, 0.661], ["O", 0.8441, 0.6834, 0.791], ["Zr", 0.1025, 0.0357, 0.5824], ["O", 0.3013, 0.1807, 0.366], ["O", 0.5701, 0.2878, 0.3757], ["O", 0.8028, 0.4745, 0.5373], ["O", 0.7397, 0.8285, 0.7011], ["Zr", 0.0047, 0.306, 0.6106], ["Zr", 0.7711, 0.0135, 0.3298], ["O", 0.1401, 0.1045, 0.2823], ["O", 0.5787, 0.9409, 0.6983], ["O", 0.9408, 0.5535, 0.3299], ["Zr", 0.1069, 0.6459, 0.38], ["O", 0.402, 0.9839, 0.3536], ["O", 0.0088, 0.9377, 0.7164], ["Zr", 0.6063, 0.4764, 0.528], ["Zr", 0.9579, 0.6337, 0.5937], ["O", 0.1281, 0.2656, 0.7707], ["Zr", 0.434, 0.3163, 0.4194], ["O", 0.3669, 0.2362, 0.7878], ["Zr", 0.8876, 0.5512, 0.7457], ["O", 0.5474, 0.0918, 0.7993], ["Zr", 0.1989, 0.6341, 0.7018], ["O", 0.6181, 0.8207, 0.3751], ["O", 0.2452, 0.9735, 0.7561], ["O", 0.3759, 0.8622, 0.5495], ["O", 0.3057, 0.6929, 0.3543], ["O", 0.7771, 0.9739, 0.4982], ["O", 0.7959, 0.1665, 0.6135], ["O", 0.3661, 0.7558, 0.7523], ["O", 0.8224, 0.3211, 0.4324], ["O", 0.9421, 0.5843, 0.4313], ["Zr", 0.8629, 0.8683, 0.7744], ["O", 0.2502, 0.3806, 0.3176], ["Zr", 0.9506, 0.9948, 0.4603], ["O", 0.5985, 0.3901, 0.8391], ["Zr", 0.1312, 0.8662, 0.6844], ["Zr", 0.7186, 0.2836, 0.588], ["Zr", 0.758, 0.8302, 0.5556], ["O", 0.4153, 0.6809, 0.4443], ["O", 0.5251, 0.0909, 0.6051], ["O", 0.373, 0.1168, 0.4561], ["Zr", 0.9518, 0.4583, 0.4879], ["O", 0.8918, 0.0952, 0.4071], ["Zr", 0.4582, 0.0704, 0.5196], ["O", 0.6575, 0.4806, 0.7406], ["Zr", 0.9746, 0.2812, 0.753], ["Zr", 0.9131, 0.7946, 0.3545], ["O", 0.4559, 0.4022, 0.6157], ["Zr", 0.6368, 0.5714, 0.8193], ["Zr", 0.5882, 0.2758, 0.7758], ["O", 0.4791, 0.1609, 0.7073], ["O", 0.8195, 0.0654, 0.7617], ["O", 0.6307, 0.6729, 0.5021], ["O", 0.7262, 0.6345, 0.5896], ["Zr", 0.7845, 0.0097, 0.6656], ["Zr", 0.2032, 0.3393, 0.506], ["O", 0.4638, 0.17, 0.2594], ["O", 0.9488, 0.1959, 0.3108], ["O", 0.8326, 0.8067, 0.4249], ["O", 0.6514, 0.0631, 0.3796], ["Zr", 0.419, 0.9705, 0.7457], ["O", 0.1983, 0.317, 0.4225], ["O", 0.6392, 0.4695, 0.4492], ["O", 0.259, 0.8135, 0.4379], ["Zr", 0.1107, 0.1806, 0.3475], ["O", 0.0417, 0.4801, 0.7448], ["O", 0.455, 0.5533, 0.7873], ["O", 0.8623, 0.9043, 0.3128], ["Zr", 0.1653, 0.1033, 0.7614], ["Zr", 0.5715, 0.1448, 0.3151], ["H", 0.4603, 0.165, 0.2208], ["H", 0.3279, 0.3826, 0.3016], ["H", 0.2267, 0.117, 0.2715], ["H", 0.1155, 0.4786, 0.2145], ["H", 0.3752, 0.2849, 0.8205], ["H", 0.7348, 0.0431, 0.7789], ["H", 0.3831, 0.4669, 0.7751], ["H", 0.7016, 0.597, 0.9203]]}, "definitions": "The barrier for holes is the channel's valence edge less the insulator's, and that for electrons is the insulator's conduction edge less the channel's. By our own rule, the glass's valence edge passes over one filled level for every 20 anions, which in oxides usually puts it 0.2 to 0.7 eV under the highest, and with nitrogen can put it further. Its conduction edge passes over up to as many empty levels that are spread over fewer than ten atoms.", "run_times": ["r²SCAN and HSE06 on the channel in our DFT code, 2 runs (3 to 12 atoms): 10 to 58 s each on 16 vCPUs (AMD EPYC).", "melt, quench and vibrations of the glass with PET-MAD, 6 runs (99 atoms): 888 to 1,535 s each on 4 vCPUs (AMD EPYC, Intel Xeon).", "r²SCAN relaxation of the glass in our DFT code, 6 runs (99 atoms): 70 to 394 s each on 16 vCPUs (AMD EPYC, Intel Xeon).", "levels of the glass in our DFT code, once with HSE06 and twice with dielectric-dependent PBE0, 6 runs (99 atoms): 195 to 486 s each on 16 vCPUs (AMD EPYC, Intel Xeon).", "melt and quench of the film with PET-MAD, 16 runs (129 atoms): 1,413 to 2,103 s each on 4 vCPUs (AMD EPYC).", "relaxation of the sheet on the film with PET-MAD and D3, 16 runs (165 atoms): 474 to 759 s each on 4 vCPUs (AMD EPYC).", "r²SCAN+rVV10 relaxation of the stack in our DFT code, 16 runs (165 atoms): 70 to 221 s each on 16 vCPUs (AMD EPYC)."]}